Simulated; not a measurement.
{"formula": "VNi2Zn", "space_group": "P4/mmm", "property": "electron–phonon coupling and superconductivity", "method": {"name": "Harmonic phonons and their coupling to the electrons by linear response in r²SCAN, without spin–orbit coupling, and then the isotropic Eliashberg equations, with an assumed μ* of 0.13, the conventional value (arXiv:cond-mat/9604124), which we take at the phonons' root mean square energy", "program": "dft", "known_error": "In our tests on 39 superconductors it gave 0.3 to 5.5 times the measured transition temperature, and typically 1.3 times, on 20 its λ was typically 1.5 times the value inferred from experiment, and a few metals that hardly superconduct, or don't, got transitions of up to 12 K."}, "notes": ["The mesh of phonons stands for a supercell 13 Å wide. The electrons' smearing of 0.4 eV, with which the phonons were calculated, can hide a weak charge-density wave. For the sums over the Fermi surface, the phonons and their coupling were interpolated onto a much denser mesh.", "The anisotropic transition temperature is from equations that let the gap vary over the Fermi surface, and follow the density of states away from the Fermi level.", "With an eighth of the points on the mesh for the Fermi surface, λ comes out within 1%. The full mesh's density of states is within 3% of the converged one. The phonons' own mesh wasn't refined. At q = (0, 0, 0.5), q = (0.5, 0, 0) and q = (0.5, 0.5, 0.5) in the reciprocal axes of the cell that is given, where a distortion would double the primitive cell, the phonons are merely interpolated, so an instability there could be missed.", "A transition temperature of zero means that none was found down to 0.1 K."], "caution": "Some of these results are doubtful; see the notes after them.", "values": {"electron_phonon_coupling_lambda": 0.29, "lambda_by_the_element_that_moves": {"V": 0.09, "Ni": 0.14, "Zn": 0.06}, "three_lowest_branches_share_of_lambda_percent": 30, "most_strongly_coupled_share_of_the_zone_that_gives_half_of_lambda_percent": 32, "superconducting_temperature_K": 0.0, "superconducting_temperature_at_other_mu_star_K": {"0.10": 0, "0.16": 0}, "superconducting_temperature_anisotropic_K": 0.36, "sommerfeld_coefficient_with_phonon_enhancement_mJ_per_K2_per_mol_of_formula_units": 6.9, "states_of_both_spins_at_fermi_level_per_eV_per_atom": 0.57, "plasma_energy_eV": 5.1, "root_mean_square_fermi_speed_1e6_m_per_s": 0.45, "coupling_weighted_logarithmic_mean_phonon_energy_meV": 23, "coupling_weighted_root_mean_square_phonon_energy_meV": 25, "lambda_times_mean_square_phonon_energy_meV2": 180, "phonon_energy_below_which_half_of_lambda_lies_meV": 23, "highest_phonon_energy_meV": 39}, "structure": {"cell": {"a": 2.568, "c": 7.027}, "sites": [["V", "1a", 0, 0, 0], ["Ni", "2h", 0.5, 0.5, 0.2513], ["Zn", "1b", 0, 0, 0.5]], "relaxed_in": "r²SCAN", "starting_structure": "a calculated one from the Alexandria database"}, "ground_state": {"method": "r²SCAN", "program": "dft", "energy_above_hull_meV_per_atom": 5, "magnetic_order": "none"}, "notes_on_the_results": {"notes": ["A run warned that the anisotropic equations gave gaps of both signs. An assumed μ* can then stand for too little repulsion, so their transition temperature may be too high.", "The remaining notes are on the crystal's structure and ground state.", "Learned potentials relaxed some other structures of this formula and put them higher, and DFT didn't calculate them, so one may still be lower."]}, "run_times": {"this_property": ["r²SCAN single point (4 atoms, 196 k-points): 8 s on 4 vCPUs (Intel Xeon).", "r²SCAN relaxation (4 atoms, 800 k-points, 4 steps): 9 s on 4 vCPUs (Intel Xeon).", "r²SCAN relaxation (4 atoms, 4,536 k-points, 4 steps): 10 s on 16 vCPUs (Intel Xeon).", "r²SCAN DFPT electron–phonon coupling with its ground state, Boltzmann resistivity and Eliashberg equations (4 atoms, 972 k-points, 36-point q-mesh, 18,432-point fine k- and q-mesh): 44 min on 60 vCPUs (Intel Xeon).", "Together these used 44 vCPU-hours."]}}